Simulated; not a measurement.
{"subject": "Diffusion of Ru in place of Si, with one Si vacancy, along the (110) twin boundary of NiSi (MnP type)", "series": ["Vacancies, alone or with a guest, diffusing along the (110) twin boundary of NiSi (MnP type), in which the moving element changes", "Diffusion of Ru in place of Si, with one Si vacancy, along grain boundaries of NiSi (MnP type), in which the boundary changes"], "method": "Plane-wave PAW r²SCAN, at a cutoff of 480 eV, with no spin–orbit coupling, zero-point energy, tunnelling or entropy. The periodic cell has 144 sites and one defect, 8.3 Å from its images. Its size is fixed, as are the atoms at its second boundary, 12.5 Å away. The perfect crystal's cell has 96 sites, and meshes that are about as dense. A learned potential proposed the defect's forms and the hops between them, some of several atoms at once, within about 4.5 Å of the boundary. An optimiser of ours then relaxed on r²SCAN's forces the forms that might be lowest, and the forms and saddles of the lowest routes, aiming at 0.03 eV/Å, on 6 k-points and with a Gaussian smearing of 0.25 eV. Those runs had no spin. It passed by those of the host's hops that the potential, corrected by the case's DFT results, put about 0.3 eV or more under their route's top. Hops in which atoms pass from site to site in a ring round the cell, or that take an antisite about half its width from the rest of the defect, were left out. Each relaxed hop was traced from end to end, in steps that move no atom by more than about 1 Å, so a short one may have no points but its ends and its top. No frequencies were calculated. Each energy is a single point on 36 k-points, with a search for lower electronic states, extrapolated from a smearing of 0.15 eV. There the program solves a few k-points and interpolates to the rest, and the search's trials take a coarser mesh. The other methods are such single points on r²SCAN's deciding structures, on 36 k-points, scaled to their own volume of NiSi: PBEsol (360 eV, lengths × 0.9978) and RPBE (360 eV, lengths × 1.0162). Lengths, charges and moments are r²SCAN's. A route is a chain of hops that carries Ru on without end, at least partly along the named direction, and its migration barrier is its highest point over that defect's lowest form. A guest and its vacancy or extra atom travel together, within about half the cell's width, so routes on which they part are left out. Of the host's atoms only Si was sent from site to site, so forms and routes with antisites weren't sought, though any that turned up count. They could raise or lower the barrier. Each migration barrier counts from the lowest state in its own cell, so where the boundary binds the mover it can have a higher one than the crystal and still carry more.", "known_errors": "In random cases without a gap, a second search, twice as hard and on another potential, changed the easiest direction's value by 0.03 eV on average (2% of the mean value), and by over 0.1 eV in 4 of 32, and the other direction's by 0.02 eV on average (1% of the mean value), and by over 0.1 eV in 3 of 32. In tests, mostly of metals' grain boundaries, a new search in a cell of about twice the area changed the easiest direction's value by 0.15 eV on average (8% of the mean value), and by over 0.1 eV in 7 of 12, and the other direction's by 0.13 eV on average (6% of the mean value), and by over 0.1 eV in 3 of 11. One ordered boundary or interface at 0 K isn't a real one, which is more disordered and has many routes. ", "lab_check": "Too few measurements could be compared to pass or fail our migration barriers in conducting compounds. The mean error of r²SCAN was 1.56 eV for 3 loosely measured activation energies of guests in films of TiN (205% of their size, with all of ours too high). Such measurements disagree widely, and a film may have open gaps between its grains.", "clean_boundary": {"method": "r²SCAN", "crystal": "MnP type", "disorientation_deg": 66.63, "energy_J_m2": 0.647, "excess_volume_A": -0.05, "work_of_separation_J_m2": 3.24, "roomiest_hole_radius_A": 1.94, "roomiest_hole_radius_in_the_bulk_A": 1.93, "repeat_in_coincidence_cells": 1, "found_by": "A search of 999 trials on interatomic potentials, ranked by the learned PET-MAD, varied the grains' slide, the boundary's number of atoms and its repeat, at the crystal's composition. r²SCAN relaxed the lowest candidates, and this is the lowest of those that ended soundly, or the simplest that ties with it."}, "doubts": ["Some of these results are doubtful; see the notes after them."], "structures": {"of": "Ru in place of Si, with one Si vacancy, at the boundary, relaxed in r²SCAN", "cell_A": [[5.5689, 6.1081, 0.0], [-5.5689, 6.1081, 0.0], [0.0, 0.0, 25.0817]], "boundary_at_z_A": 12.54, "symbols": "Ni Ni Ni Ni Ni Ni Ni Ni Ni Ni Ni Ni Si Si Si Si Si Si Si Si Si Si Si Si Ni Ni Ni Ni Ni Ni Ni Ni Ni Ni Ni Ni Ni Ni Ni Ni Ni Ni Ni Ni Ni Ni Ni Ni Ni Ni Ni Ni Ni Ni Ni Ni Ni Ni Ni Ni Ni Ni Ni Ni Ni Ni Ni Ni Ni Ni Ni Ni Ni Ni Ni Ni Ni Ni Ni Ni Ni Ni Ni Ni Si Si Si Si Si Si Si Si Si Si Si Si Si Si Si Si Si Si Si Si Si Si Si Si Si Si Si Si Si Si Si Si Si Si Si Si Si Si Si Si Si Si Si Si Si Si Si Si Si Si Si Si Si Si Si Si Si Si Ru", "lowest_form_A": [[5.26, 5.53, 0.01], [3.11, 4.83, 1.3], [0.39, 1.62, 1.34], [3.17, 4.68, 23.75], [0.33, 1.78, 23.78], [2.47, 2.48, 25.08], [5.26, 11.64, 0.01], [3.11, 10.94, 1.3], [0.39, 7.73, 1.34], [3.17, 10.78, 23.75], [0.33, 7.89, 23.78], [2.47, 8.59, 25.08], [4.61, 3.31, 0.41], [3.81, 0.9, 0.97], [0.95, 5.47, 1.93], [3.74, 2.42, 23.15], [1.02, 3.96, 24.11], [1.82, 0.26, 24.67], [4.61, 9.42, 0.41], [3.81, 7.01, 0.97], [0.95, 11.58, 1.93], [3.74, 8.52, 23.15], [1.02, 10.06, 24.11], [1.82, 6.37, 24.67], [5.23, 3.76, 2.75], [2.46, 0.78, 2.88], [0.34, 5.91, 4.18], [3.13, 2.93, 4.23], [5.22, 1.94, 5.57], [2.45, 5.06, 5.61], [0.35, 4.06, 6.97], [3.13, 1.07, 7.09], [5.24, 0.1, 8.35], [2.45, 3.21, 8.47], [0.3, 2.21, 9.74], [3.09, 5.34, 9.92], [2.39, 1.37, 11.22], [5.26, 4.27, 11.25], [3.28, 3.41, 12.54], [0.3, 0.57, 12.58], [2.56, 1.2, 13.79], [5.15, 4.46, 13.91], [0.35, 2.32, 15.28], [3.09, 5.24, 15.25], [5.24, 0.18, 16.62], [2.42, 3.18, 16.7], [0.34, 4.15, 18.02], [3.13, 1.02, 18.1], [5.23, 2.02, 19.48], [2.44, 5.01, 19.49], [0.35, 5.99, 20.85], [3.13, 2.87, 20.9], [5.24, 3.84, 22.21], [2.44, 0.71, 22.34], [5.23, 9.86, 2.75], [2.46, 6.9, 2.87], [0.35, 12.02, 4.19], [3.13, 9.04, 4.21], [5.24, 8.05, 5.56], [2.45, 11.17, 5.6], [0.32, 10.17, 6.98], [3.13, 7.17, 7.02], [5.2, 6.21, 8.39], [2.46, 9.34, 8.38], [0.4, 8.37, 9.63], [3.13, 11.52, 9.77], [2.32, 7.5, 11.27], [5.17, 10.36, 11.22], [3.02, 9.61, 12.59], [1.49, 5.3, 12.46], [2.45, 7.36, 13.89], [5.14, 10.5, 13.84], [0.34, 8.43, 15.29], [3.16, 11.42, 15.32], [5.26, 6.29, 16.68], [2.45, 9.26, 16.75], [0.34, 10.25, 18.07], [3.12, 7.12, 18.11], [5.23, 8.12, 19.49], [2.45, 11.11, 19.52], [0.34, 12.09, 20.87], [3.13, 8.97, 20.9], [5.24, 9.95, 22.2], [2.44, 6.82, 22.34], [1.9, 3.08, 2.26], [4.67, 1.53, 3.29], [3.71, 5.16, 3.66], [0.94, 3.65, 4.67], [1.88, 1.21, 5.14], [4.64, 5.78, 6.1], [3.69, 3.33, 6.52], [0.92, 1.81, 7.51], [1.86, 5.46, 7.94], [4.64, 3.98, 8.98], [3.79, 1.56, 9.46], [0.85, 6.05, 10.31], [1.85, 3.61, 10.72], [3.7, 5.72, 12.37], [1.07, 2.85, 13.0], [4.82, 0.57, 14.22], [3.68, 2.96, 14.79], [0.91, 4.59, 15.66], [1.92, 0.93, 16.12], [4.62, 2.44, 17.19], [3.7, 4.9, 17.54], [0.94, 0.3, 18.6], [1.86, 2.74, 18.97], [4.63, 4.28, 19.96], [3.72, 0.6, 20.41], [0.93, 2.11, 21.43], [1.88, 4.59, 21.79], [4.68, 0.02, 22.83], [1.89, 9.19, 2.25], [4.67, 7.63, 3.28], [3.71, 11.26, 3.65], [0.94, 9.75, 4.67], [1.86, 7.32, 5.11], [4.64, 11.89, 6.1], [3.73, 9.45, 6.49], [0.94, 7.91, 7.46], [1.82, 11.59, 7.9], [4.64, 10.07, 8.91], [3.63, 7.58, 9.32], [0.88, 12.14, 10.34], [1.85, 9.78, 10.62], [4.49, 8.18, 11.64], [3.54, 11.72, 12.14], [0.84, 8.83, 12.97], [1.69, 11.25, 13.54], [4.61, 6.74, 14.49], [3.67, 9.09, 14.8], [0.93, 10.66, 15.83], [1.88, 7.0, 16.12], [4.64, 8.54, 17.2], [3.72, 11.0, 17.58], [0.92, 6.41, 18.56], [1.86, 8.84, 19.0], [4.65, 10.39, 19.95], [3.72, 6.71, 20.41], [0.93, 8.22, 21.43], [1.88, 10.69, 21.8], [4.68, 6.13, 22.83], [5.08, 1.2, 11.83]], "top_of_the_easiest_route_A": [[5.26, 5.53, 0.01], [3.11, 4.83, 1.3], [0.39, 1.62, 1.34], [3.17, 4.68, 23.75], [0.33, 1.78, 23.78], [2.47, 2.48, 25.08], [5.26, 11.64, 0.01], [3.11, 10.94, 1.3], [0.39, 7.73, 1.34], [3.17, 10.78, 23.75], [0.33, 7.89, 23.78], [2.47, 8.59, 25.08], [4.61, 3.31, 0.41], [3.81, 0.9, 0.97], [0.95, 5.47, 1.93], [3.74, 2.42, 23.15], [1.02, 3.96, 24.11], [1.82, 0.26, 24.67], [4.61, 9.42, 0.41], [3.81, 7.01, 0.97], [0.95, 11.58, 1.93], [3.74, 8.52, 23.15], [1.02, 10.06, 24.11], [1.82, 6.37, 24.67], [5.24, 3.75, 2.74], [2.47, 0.78, 2.87], [0.35, 5.9, 4.18], [3.14, 2.93, 4.21], [5.25, 1.94, 5.55], [2.47, 5.06, 5.59], [0.35, 4.06, 6.96], [3.15, 1.07, 7.03], [5.24, 0.1, 8.37], [2.47, 3.22, 8.39], [0.41, 2.24, 9.7], [3.15, 5.4, 9.75], [2.48, 1.35, 11.26], [5.25, 4.35, 11.34], [3.15, 3.44, 12.6], [0.44, 0.47, 12.61], [2.56, 1.21, 13.86], [4.99, 4.55, 14.02], [0.3, 2.31, 15.24], [3.04, 5.34, 15.42], [5.21, 0.24, 16.71], [2.39, 3.17, 16.76], [0.32, 4.16, 18.1], [3.08, 1.04, 18.12], [5.21, 2.04, 19.51], [2.43, 5.03, 19.54], [0.33, 6.0, 20.88], [3.12, 2.88, 20.92], [5.23, 3.85, 22.21], [2.43, 0.71, 22.35], [5.23, 9.86, 2.74], [2.46, 6.89, 2.87], [0.36, 12.02, 4.17], [3.14, 9.04, 4.22], [5.25, 8.05, 5.55], [2.47, 11.17, 5.6], [0.37, 10.16, 6.98], [3.16, 7.17, 6.99], [5.29, 6.19, 8.34], [2.47, 9.3, 8.46], [0.32, 8.38, 9.73], [3.15, 11.48, 9.86], [2.39, 7.66, 10.94], [5.33, 10.32, 11.26], [3.25, 9.64, 12.48], [0.45, 6.54, 12.47], [2.26, 7.66, 13.97], [5.19, 10.54, 13.86], [0.3, 8.56, 15.34], [3.17, 11.44, 15.32], [5.19, 6.31, 16.64], [2.43, 9.32, 16.72], [0.33, 10.27, 18.04], [3.11, 7.16, 18.13], [5.22, 8.14, 19.5], [2.42, 11.13, 19.51], [0.33, 12.11, 20.87], [3.11, 8.98, 20.91], [5.23, 9.96, 22.21], [2.43, 6.82, 22.34], [1.9, 3.08, 2.25], [4.68, 1.52, 3.28], [3.72, 5.16, 3.64], [0.95, 3.64, 4.66], [1.88, 1.21, 5.11], [4.68, 5.76, 6.08], [3.74, 3.34, 6.48], [0.96, 1.81, 7.47], [1.86, 5.48, 7.88], [4.66, 3.98, 8.93], [3.72, 1.51, 9.32], [0.95, 6.01, 10.31], [1.98, 3.68, 10.66], [4.7, 2.08, 11.69], [1.0, 2.68, 12.94], [1.75, 5.07, 13.56], [4.78, 0.67, 14.4], [3.64, 2.97, 14.85], [0.85, 4.58, 15.84], [1.87, 0.93, 16.11], [4.59, 2.46, 17.23], [3.69, 4.89, 17.61], [0.89, 0.32, 18.57], [1.83, 2.75, 19.02], [4.63, 4.3, 19.97], [3.7, 0.61, 20.42], [0.92, 2.12, 21.44], [1.87, 4.6, 21.81], [4.67, 0.03, 22.84], [1.9, 9.18, 2.25], [4.68, 7.63, 3.28], [3.72, 11.26, 3.65], [0.95, 9.76, 4.67], [1.87, 7.32, 5.1], [4.66, 11.89, 6.1], [3.72, 9.45, 6.51], [0.95, 7.91, 7.48], [1.9, 11.56, 7.92], [4.69, 10.1, 8.95], [3.8, 7.6, 9.21], [0.9, 12.18, 10.35], [1.82, 9.84, 10.7], [4.59, 8.04, 11.56], [3.73, 11.87, 12.3], [1.3, 10.18, 13.2], [4.48, 6.81, 14.38], [3.67, 9.2, 14.79], [0.95, 10.78, 15.74], [1.8, 7.09, 16.2], [4.63, 8.56, 17.2], [3.7, 11.03, 17.58], [0.92, 6.44, 18.61], [1.84, 8.87, 18.99], [4.61, 10.41, 19.98], [3.71, 6.72, 20.42], [0.92, 8.23, 21.44], [1.87, 10.71, 21.8], [4.67, 6.14, 22.84], [3.47, 5.98, 12.39]]}, "notes_on_the_results": {"doubts": ["For Ru in place of Si, with one Si vacancy, at the boundary: its route along [001] passes a form with an atom on another element's site, and such routes weren't sought systematically.", "For Ru in place of Si, with one Si vacancy, at the boundary: its route along [1-10] passes a form with an atom on another element's site, and such routes weren't sought systematically.", "For Ru in place of Si, with one Si vacancy, in the perfect crystal: its route in any direction passes a form with an atom on another element's site, and such routes weren't sought systematically."]}, "run_times": ["search for forms and paths on the learned potential PET-MAD (143 atoms): 1,427 s on 16 vCPUs (Intel Xeon).", "force constants on the learned potential PET-MAD, from which DFT's optimiser starts, 6 runs (143 atoms): 43 to 154 s each on 8 vCPUs (AMD EPYC, Intel Xeon).", "r²SCAN relaxations of forms, paths and saddles in the DFT code, 7 runs (143 atoms): 13 to 112 s each on one H100.", "search for forms and paths on the learned potential PET-MAD, 10 runs (95 to 143 atoms): 2 to 1,668 s each on 8 vCPUs (AMD EPYC, Intel Xeon).", "r²SCAN single point, with a search for lower electronic states, in the DFT code, 8 runs (95 to 143 atoms): 38 to 56 s each on one H100.", "PBEsol stresses of the perfect crystal, for its lattice, in the DFT code (8 atoms): 54 s on 16 vCPUs (AMD EPYC).", "PBEsol single point, with a search for lower electronic states, in the DFT code, 3 runs (143 atoms): 21 to 24 s each on one H100.", "RPBE stresses of the perfect crystal, for its lattice, in the DFT code (8 atoms): 49 s on 16 vCPUs (AMD EPYC).", "RPBE single point, with a search for lower electronic states, in the DFT code, 3 runs (143 atoms): 20 to 21 s each on one H100.", "r²SCAN single point, with a search for lower electronic states, in the DFT code (144 atoms): 32 s on one H200.", "PBEsol single point, with a search for lower electronic states, in the DFT code (144 atoms): 21 s on one H200.", "RPBE single point, with a search for lower electronic states, in the DFT code (144 atoms): 19 s on one H200.", "r²SCAN relaxations of forms, paths and saddles in the DFT code, 12 runs (95 atoms): 190 to 928 s each on 8 vCPUs (AMD EPYC 9755).", "r²SCAN single point, with a search for lower electronic states, in the DFT code, 7 runs (95 to 96 atoms): 413 to 829 s each on 8 vCPUs (AMD EPYC, AMD EPYC 9755).", "r²SCAN single point, with a search for lower electronic states, in the DFT code, in which at least one calculation stopped for want of memory (95 atoms): 937 s on 8 vCPUs (AMD EPYC 9755).", "PBEsol single point, with a search for lower electronic states, in the DFT code, 3 runs (95 to 96 atoms): 172 to 267 s each on 8 vCPUs (AMD EPYC, AMD EPYC 9755).", "RPBE single point, with a search for lower electronic states, in the DFT code, 3 runs (95 to 96 atoms): 156 to 278 s each on 8 vCPUs (AMD EPYC, AMD EPYC 9755)."]}